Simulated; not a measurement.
{"formula": "LiAg2PSe4", "space_group": "I-4", "property": "spin–orbit splittings at the band edges", "method": {"name": "r²SCAN with spin–orbit coupling", "program": "dft", "known_error": "In our tests on 11 semiconductors with no atom heavier than tellurium, r²SCAN's split-off energies were typically 5% under the measured ones (in Carrier and Wei, arXiv:cond-mat/0403409), while its gaps are usually too narrow, and its spin splittings have had only one test against measurement (Sakano et al., arXiv:1205.3005)."}, "notes": ["The bands, and so the gap, were made self-consistent with spin–orbit coupling, with no atom moved.", "Coordinates of k are in the reciprocal axes of the conventional cell.", "The remaining notes are on the crystal's structure and ground state.", "r²SCAN puts Cu's and Ag's filled d levels too high, so such a compound's gap is typically 0.6 to 1.1 eV too narrow, and can close."], "structure": {"cell": {"a": 5.917, "c": 11.06}, "sites": [["Li", "2a", 0, 0, 0], ["Ag", "2b", 0, 0, 0.5], ["Ag", "2c", 0, 0.5, 0.25], ["P", "2d", 0, 0.5, 0.75], ["Se", "8g", 0.2083, 0.276, 0.8674]], "relaxed_in": "r²SCAN", "starting_structure": "a calculated one from the Alexandria database"}, "values": {"r²SCAN_gap_without_the_coupling_eV": 1.29, "r²SCAN_gap_with_the_coupling_eV": 1.28, "valence_top_at": "near k = (0.56, 0.04, 0.02)", "conduction_bottom_at": "Γ", "valence_spin_splitting_meV": 31, "conduction_spin_splitting_meV": 0, "conduction_spin_splitting_coefficient_α_eV_Å": "under 0.05"}, "ground_state": {"method": "r²SCAN", "program": "dft", "energy_above_hull_meV_per_atom": 24, "magnetic_order": "none"}, "notes_on_the_results": {"notes": ["Without the coupling, neither edge is a threefold level that lies clear of the other bands, so no split-off energy is given.", "Spins at the valence edge: the band's two branches lie 31 meV apart. The edge is a valley away from the k-points at which time reversal makes them meet, so it has no linear coefficient. Of such points the band comes nearest to the edge at the zone-boundary point k = (0.5, 0.5, 0), 161 meV lower, near which its branches part by 2αk, with α of 0.07 eV Å roughly along [3 −2 0], under 0.05 along [0 0 1], and next to nothing at right angles to both.", "Spins at the conduction edge: the band's two branches lie within 1 meV of each other. Near Γ they have no splitting that is linear in k, or one with a coefficient under 0.05 eV Å. The fit gives about 0.038, which is too small to be resolved here."]}, "run_times": {"this_property": ["r²SCAN+SOC single point with band energies (8 atoms, 4×4×4 k-mesh, with a search for the band edges over many further k-points): 24 s on 16 vCPUs (Intel Xeon)."]}}